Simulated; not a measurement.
{"formula": "Sr2Rh5As4", "space_group": "Fmmm", "property": "Bader charges", "method": {"name": "r²SCAN, with Bader's analysis of the density", "program": "our DFT code", "known_error": "In our tests on over 100 crystals, our DFT code's and VASP's mean charges of an element differed by 0.01 e in the median, and by about 0.3 e at most, in perchlorates, where our DFT code's match a calculation with all the electrons."}, "notes": ["Sites are numbered by element in the order of the structure's list, and are given only where an element's atoms differ by 0.05 e or more.", "A Bader charge is not an oxidation state: in a salt it's usually smaller, and in an alloy it also counts how the atoms share the space.", "Our own script averages the atoms' charges, and gives any maximum of the density on a bond between two like atoms of a non-metal or metalloid to those atoms.", "Electrons between the atoms, as in an electride, count as an atom's unless the density has a maximum there."], "values": {"mean_charges_e": {"Sr": 1.44, "Rh": -0.4, "As": -0.22}, "charges_of_unlike_sites_e": {"Rh1": -0.38, "Rh2": -0.35, "Rh3": -0.45}, "mean_basin_volumes_Å3": {"Sr": 18.6, "Rh": 19.5, "As": 18.9}}, "structure": {"cell": {"a": 5.641, "b": 10.253, "c": 14.544}, "sites": [["Sr", "8i", 0, 0, 0.3668], ["Rh", "4a", 0, 0, 0], ["Rh", "8e", 0.25, 0.25, 0], ["Rh", "8f", 0.25, 0.25, 0.25], ["As", "16m", 0, 0.1627, 0.1263]], "relaxed_in": "r²SCAN", "starting_structure": "a calculated one from the Alexandria database"}, "ground_state": {"method": "r²SCAN", "program": "our DFT code", "energy_above_hull_meV_per_atom": 71, "magnetic_order": "none"}, "run_times": {"this_property": ["Our DFT code, r²SCAN single point with Bader charges (11 atoms, 480 k-points): 16 s on 16 vCPUs (AMD EPYC)."]}}